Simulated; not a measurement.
{"formula": "TlFe2Cl8", "space_group": "C2/m", "property": "lattice thermal conductivity", "of": {"temperature_K": 300}, "method": {"name": "harmonic phonons by finite displacements in r²SCAN+U+rVV10", "program": "Our DFT code for the forces and phonopy 4.13 for the interpolation, with our own scripts for the force constants and sums", "known_error": "In our tests of r²SCAN, 11 of 136 crystals with a measured structure had an imaginary mode, and in 7 crystals whose lowest mode was at 20i to 73i cm⁻¹, VASP's lay within 9 cm⁻¹ of it."}, "notes": ["Wavevectors q are in the reciprocal axes of the conventional cell.", "The vibrations are calculated without spin–orbit coupling, which can shift them with such heavy atoms.", "The remaining notes are on the crystal's structure and ground state.", "In our tests on five chlorides and bromides, the gap in r²SCAN with a U was up to 1.5 eV too narrow.", "r²SCAN+U+rVV10 can choose the wrong magnetic order, or give one to a crystal that really has none."], "values": {"conductivity_W_per_m_K": null}, "structure": {"cell": {"a": 12.76, "b": 7.397, "c": 6.576, "beta": 101.14}, "sites": [["Tl", "2a", 0, 0, 0], ["Fe", "4i", 0.1985, 0, 0.6612], ["Cl", "4i", 0.1781, 0, 0.3167], ["Cl", "4i", 0.369, 0, 0.7732], ["Cl", "8j", 0.1108, 0.2295, 0.7713]], "relaxed_in": "r²SCAN+U+rVV10 (U = 2.5 eV on Fe)", "starting_structure": "a calculated one from the Alexandria database"}, "ground_state": {"method": "r²SCAN+U+rVV10", "program": "our DFT code", "energy_above_hull_meV_per_atom": 87, "magnetic_order": "antiferromagnetic"}, "notes_on_the_results": {"notes": ["No conductivity was calculated, since the Boltzmann equation needs every phonon to be real.", "There are imaginary modes at 1 of the 6 wavevectors that were calculated. The lowest calculated mode is 11i cm⁻¹ at the zone-boundary point q = (1, 0, 0). It has 67% of its kinetic energy on Tl and 32% on Cl, and moves the atoms mostly along b. Tl moves furthest. So the crystal would probably distort at 0 K, unless zero-point motion prevents it. Heat can make such a structure stable, which harmonic phonons can't show."]}, "run_times": {"this_property": ["Our DFT code, r²SCAN+U+rVV10 single point, 92 runs (spin-polarised): from 16 s (22 atoms, 120 k-points) to 4.1 min (44 atoms, 60 k-points) on 16 vCPUs, summing to 2.7 h.", "Our DFT code, PBEsol+U single point (22 atoms, 16 k-points, spin-polarised): 24 s on 4 vCPUs (Intel Xeon).", "Our DFT code, PBEsol+U single point (22 atoms, 96 k-points, spin-polarised): 27 s on 16 vCPUs (Intel Xeon).", "Our DFT code, PBEsol+U relaxation, 3 runs (22 atoms, spin-polarised): from 18 s (36 k-points, 9 steps) to 25 s (75 k-points, 2 steps) on 16 vCPUs, summing to 62 s.", "Our DFT code, PBEsol+U single point with band energies, 2 runs (22 atoms, 75 k-points, spin-polarised): 24 s (bands at 93 k-points) and 31 s (bands at 36 k-points) on 16 vCPUs.", "Our DFT code, PBEsol+U DFPT permittivity and Born charges with their ground state (22 atoms, 75 k-points, further k-points of its own for the field's response, spin-polarised): 3.5 min on 16 vCPUs (Intel Xeon).", "phonopy, phonon spectrum and thermal properties from given force constants (11 atoms): 2 s on 4 vCPUs (AMD EPYC).", "phonopy, phonon density of states from given force constants (11 atoms): 1 s on 4 vCPUs (AMD EPYC).", "Together these used 45 vCPU-hours."]}}